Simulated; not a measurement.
{"formula": "AgBO2", "space_group": "Cc", "property": "point defect", "of": {"defect": "O vacancy", "site": ["O", "4a", 0.2612, 0.1445, 0.7315]}, "method": {"name": "r²SCAN supercell at one k-point, searched from several starting structures in PBEsol, corrected for its size, and set against HSE06's band edges", "program": "VASP 6.6.1, with our DFT code for the band edges and the permittivity, and pydefect 0.10.1 for the correction", "known_error": "Seven anion vacancies' levels were 0.6 eV from measured ones on average; formation energies were 0.5 eV off for Schottky and Frenkel pairs, nearly all in halides, and a like calculation of neutral oxygen vacancies was 0.8 eV off."}, "notes": ["Charges from +2 to 0 were calculated, in a supercell of 72 atoms whose images lie 10.4 Å apart. There, at one mean-value k-point, away from Γ, VASP relaxed five defect structures with PBEsol, and then, with r²SCAN, the best at each charge that the defect held. A relaxation stops, often at its first step in the second functional, once it is predicted to gain under 4 meV more in the first or 8 meV in the second, and that gain is counted. One that runs out of steps may have up to 50 meV left. The size correction (after Kumagai and Oba) uses a static permittivity of 4.4 to 7.5 by axis. Of two sites it is on the one that is lowest at a charge of +2, by 1.66 eV in PBEsol. Its other charges were started only there, and on another site its levels may differ.", "The remaining notes are on the crystal's structure and ground state.", "r²SCAN puts Cu's and Ag's filled d levels too high, so such a compound's gap is typically 0.8 to 1.5 eV too narrow, and can close."], "caution": "Some of these results are doubtful; see the notes after them.", "structure": {"cell": {"a": 4.263, "b": 12.31, "c": 4.413, "beta": 99.51}, "sites": [["Ag", "4a", 0, 0.2405, 0], ["B", "4a", 0.1445, 0.0493, 0.6115], ["O", "4a", 0.0832, 0.0366, 0.2938], ["O", "4a", 0.2612, 0.1445, 0.7315]], "relaxed_in": "r²SCAN", "starting_structure": "a calculated one from the Open Quantum Materials Database"}, "values": {"host_band_gap_eV": 2.77, "stable_charges": [0], "further_charges_may_be_stable": true, "transition_levels": [], "formation_energy_with_fermi_level_at_valence_band_top_eV": {"0": 3.45}, "formation_energy_with_fermi_level_in_mid_gap_eV": 3.45, "growth_for_these_energies": {"chemical_potentials_from_elements_at_0_K_eV": {"O": -0.34}, "in_equilibrium_with": ["the phases into which the crystal would decompose, in its place", "solid Ag₃B₅O₉ from the Materials Project", "solid Ag₃BO₃ from the Materials Project", "solid Ag₃O from the Materials Project"]}}, "ground_state": {"method": "r²SCAN", "program": "our DFT code", "energy_above_hull_meV_per_atom": 63, "magnetic_order": "none"}, "notes_on_the_results": {"notes": ["Aligned by the mean electrostatic potential, HSE06's valence-band top lies 0.68 eV below r²SCAN's, and its conduction-band bottom 0.42 eV above r²SCAN's, whose gap is 1.68 eV with the supercell's settings. Unless it is said below, a deep level stays put while those edges move, so its depth changes by that edge's shift.", "The defect is neutral at every Fermi level, with no level in the gap.", "At a charge of 0, its nearest B (at first 1.35 Å away) moves about 0.25 Å inwards.", "By these energies the crystal can't form from O₂ at 1000 K and 1 bar (−1.10 eV for O), so, of the growths that its competing phases allow, the one that needs the least of that gas is taken, whether or not it is the best. These energies put the crystal 63 meV per atom above its competing phases of other formulas, so it is taken as level with them, which narrows the chemical potentials' range or fixes them.", "No run was made at a negative charge, since the search stops where PBEsol shows no level of the defect's own for more electrons, so such a state isn't ruled out.", "No growth is in equilibrium with so unstable a crystal. Its own atoms' chemical potentials are on average 0.06 eV higher than those that are used, and one element's may be many times that, which would shift the formation energies, but not the levels.", "HSE06 often makes so wide a gap too narrow, by a few tenths of an eV or, in the widest, by over 2 eV, so levels may lie further from one edge or both than is given, and one just inside the true gap may be missed. The edges' error also passes into the formation energies of charged states, and of those with a shallow or localised carrier.", "The remaining notes are on the crystal's structure and ground state.", "Another structure of this formula, one from the Materials Project in space group Pbcn, lies 63 meV per atom below the crystal."]}, "run_times": {"this_property": ["Our DFT code, r²SCAN single point (8 atoms, 80 k-points): 17 s on 4 vCPUs (AMD EPYC 7R43).", "Our DFT code, HSE06 single point (8 atoms, 80 k-points): 35 s on 16 vCPUs (AMD EPYC).", "Our DFT code, r²SCAN single point with band energies (8 atoms, 240 k-points, bands at 4 k-points): 17 s on 4 vCPUs (AMD EPYC).", "Our DFT code, r²SCAN DFPT Γ-point phonons, permittivity and Born charges with their ground state (8 atoms, 135 k-points, further k-points of its own for the field's response): 34 s on 16 vCPUs (AMD EPYC).", "pydefect, finite-size charge corrections, 4 runs: 2 to 3 s each on 4 vCPUs, summing to 9 s.", "Its runs, timed or not, include those on the perfect crystal, and any on an element, but not those behind its hull of competing phases."]}}